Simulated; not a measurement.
{"formula": "LaInF6", "space_group": "Fm-3m", "property": "Bader charges", "method": {"name": "r²SCAN, with Bader's analysis of the density", "program": "our DFT code", "known_error": "In our tests on over 100 crystals, our DFT code's and VASP's mean charges of an element differed by 0.01 e in the median, and by about 0.3 e at most, in perchlorates, where our DFT code's match a calculation with all the electrons."}, "notes": ["A Bader charge is not an oxidation state: in a salt it's usually smaller, and in an alloy it also counts how the atoms share the space.", "Our own script averages the atoms' charges, and gives any maximum of the density on a bond between two like atoms of a non-metal or metalloid to those atoms.", "The remaining notes are on the crystal's structure and ground state.", "The gap of a halide in r²SCAN is typically 25 to 35% too narrow, by our tests."], "values": {"mean_charges_e": {"La": 2.41, "In": 2.24, "F": -0.78}, "mean_basin_volumes_Å3": {"La": 19.7, "In": 11.2, "F": 17.9}}, "structure": {"cell": {"a": 8.814}, "sites": [["La", "4a", 0, 0, 0], ["In", "4b", 0.5, 0.5, 0.5], ["F", "24e", 0.2644, 0, 0]], "relaxed_in": "r²SCAN", "starting_structure": "a calculated one from the Alexandria database"}, "ground_state": {"method": "r²SCAN", "program": "our DFT code", "energy_above_hull_meV_per_atom": 93, "magnetic_order": "none"}, "notes_on_the_results": {"notes": ["The basins leave out 19% of the cell, where the density is under 0.001 electrons per bohr³."]}, "run_times": {"this_property": ["Our DFT code, r²SCAN single point with Bader charges (8 atoms, 6×6×6 k-mesh): 10 s on 4 vCPUs (AMD EPYC)."]}}